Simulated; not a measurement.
{"material": "amorphous SiO₂/largely crystalline HfO₂ with an oxide layer of 75% Ho and 25% Ba", "family": "dipole layers between amorphous silica and largely crystalline hafnia", "design": {"dopant": "Ba", "codopant": "Ho", "share": 75}, "added_cations_1e14_per_cm2": {"Ba": 1.81, "Ho": 5.44}, "method": "Learned potentials made this structure. NEP89 quenched the two films, and PET-MAD relaxed them, and then, with every mass set to 25 u, melted the middle of the stack at 5000 K, held it at 3200 K for 4.5 ps, cooled it to 1400 K in 9 ps and then to 100 K, and relaxed it. r²SCAN in our DFT code at 500 eV (PAW, Γ point, dipole correction) then relaxed it for up to 12 steps, towards 0.12 eV/Å. Atoms tagged 0 stayed where the potentials put them, and those tagged 2 moved as one body. The undoped stacks' and crystalline oxides' values were calculated beforehand in our DFT code, with the same PAW files. A threshold shift is the vacuum step of a blank, which is the same stack with a layer of HfO₂, less this stack's. The learned potential is poor for open 4f shells, so it melted Y in place of Ho, and only the DFT relaxation tells the two apart. There Ho is trivalent, with its 4f electrons held in the core, so their levels are left out of the gap.", "check_against_measurements": "This method missed its check: for six elements, differences between mean shifts were 0.32 V off, where 0.25 was allowed and predicting no change gives 0.44. That supports a large change's direction, and not its size. The other quantities are unchecked. No measured shift was compared for Ba. No measured shift was compared for Ho.", "limits": "There is no silicon channel, gate metal or fixed charge, and the layer was put at the interface by hand. The potentials have no explicit long-range electrostatics. PET-MAD's energies favour large dipoles more than r²SCAN's do, so it probably exaggerates differences between layers. The slab's free faces can set its gap. The melt's height is fixed by an assumed volume for each oxide, which the added thickness mostly repeats.", "note": "This is one small glass. Its step scatters from glass to glass by 0.6 to 1.2 V, depending on the layer, so only the mean of many is a prediction. A state's shares are as our DFT code divides it among the atoms, and another division would give other shares.", "caution": "Some of these results are doubtful; see the notes after them.", "zero_of_the_shifts": "The blank only adds HfO₂ to HfO₂, which should shift nothing, yet its vacuum step lies 0.26 ± 0.05 V from that of the stack with no layer, for an unknown cause. So the zero of these shifts is unsure by about that much, and those from the blank were mostly more negative than the measured ones.", "threshold_shift_of_all_cells_V": {"mean": -0.553, "standard_error": 0.078, "cells": 128, "mean_from_the_stack_with_no_layer": -0.289}, "r2SCAN": {"vacuum_step_hafnia_less_silica_eV": 0.959, "slab_gap_eV": 2.053, "highest_filled_state_shares": {"Si": 0.0, "O": 0.95, "Hf": 0.05, "Ho": 0.0, "Ba": 0.0}, "lowest_empty_state_shares": {"Si": 0.47, "O": 0.52, "Hf": 0.0, "Ho": 0.01, "Ba": 0.0}, "threshold_shift_V": -2.8, "largest_force_left_eV_per_angstrom": 0.117, "dopants": {"Ba": {"effective_coordination_number": 6.05, "oxygen_bond_angstrom": 2.793, "share_of_its_oxygens_on_Si": 0.54, "share_of_its_oxygens_on_Hf": 0.69}, "Ho": {"effective_coordination_number": 4.82, "oxygen_bond_angstrom": 2.221, "share_of_its_oxygens_on_Si": 0.54, "share_of_its_oxygens_on_Hf": 0.54}}, "Si_O_Si_bridges": 39, "oxygens_on_one_Si": 17, "O_O_bonds": 0}, "structure_from_the_learned_potentials": {"cell_angstrom": [10.5, 10.5, 29.0], "elements": "Si O O O O Si Si O O O Si O Si O O Si Si O Si Si O O O O O O O Si O O Si O O O O O O O Si O Si Si O O Si O Si O O O O Si O O O O Si O O O Si O O Si O O Si O O Si Si Si O O O O Hf O O Hf Hf O O O O O Hf O O O O O Hf O O O Hf O O O O O O Hf O O Hf Hf Hf O O O O O Hf O O Hf Hf Hf O O Hf O O Hf O O O O Hf Hf O O Hf O Hf O Hf Hf O Hf Hf O O O Ho Ho Ho O O O O Ba O Ho O O Ba O Ho O Ho", "tags": "1111101001001000110101010100110100111100100110101001001000011110010110111121112112111211121211222122111121221212211111122222212121221122221222221111111111111111111", "positions_angstrom": [[6.938, 0.963, 12.082], [4.727, 0.157, 14.781], [2.276, 9.63, 11.842], [8.571, 5.87, 17.948], [4.358, 4.772, 14.305], [1.683, 9.349, 5.801], [8.985, 7.299, 9.106], [3.358, 4.165, 8.397], [4.925, 0.256, 5.558], [6.033, 6.274, 10.868], [9.61, 0.079, 5.985], [5.833, 0.377, 8.025], [3.443, 3.927, 13.232], [0.012, 7.313, 8.677], [5.95, 8.423, 5.229], [5.747, 9.278, 8.295], [7.66, 2.634, 9.786], [10.191, 5.38, 11.921], [7.364, 8.308, 6.073], [4.816, 2.386, 10.773], [2.105, 6.207, 7.644], [7.629, 5.296, 13.644], [8.967, 1.576, 5.807], [6.03, 2.9, 9.806], [4.511, 8.769, 7.35], [5.447, 8.671, 9.748], [7.072, 8.589, 7.656], [4.584, 9.181, 5.756], [7.402, 9.93, 12.39], [1.484, 6.466, 15.751], [1.116, 0.447, 8.106], [9.31, 6.458, 15.331], [8.209, 4.13, 6.497], [3.106, 8.949, 5.078], [8.473, 7.621, 13.008], [1.596, 7.18, 11.894], [8.385, 3.888, 10.445], [5.373, 1.047, 11.559], [8.014, 2.541, 6.729], [8.266, 6.064, 8.398], [8.092, 6.7, 14.354], [0.682, 6.831, 7.273], [0.907, 7.991, 6.194], [10.024, 9.492, 11.512], [4.894, 7.287, 10.495], [1.533, 2.036, 8.091], [8.857, 9.196, 12.635], [8.243, 2.182, 8.301], [1.551, 5.2, 10.079], [2.145, 10.183, 7.113], [6.48, 2.259, 6.322], [0.894, 10.348, 11.238], [10.131, 0.107, 7.543], [10.202, 5.732, 6.617], [4.418, 3.45, 11.953], [7.892, 6.78, 5.904], [8.597, 5.654, 6.848], [3.987, 2.076, 7.131], [8.492, 9.428, 5.666], [8.414, 7.762, 10.434], [1.226, 5.625, 11.636], [3.742, 6.556, 9.599], [7.916, 1.373, 10.814], [5.31, 1.259, 6.762], [0.48, 10.253, 5.107], [3.565, 2.014, 9.796], [3.064, 2.584, 8.329], [1.12, 10.419, 9.629], [4.211, 7.821, 11.914], [2.675, 5.5, 8.964], [2.715, 8.177, 12.429], [9.428, 2.719, 16.603], [3.663, 7.706, 16.487], [0.458, 6.916, 18.306], [1.93, 9.205, 22.108], [1.362, 10.334, 15.292], [9.697, 0.036, 15.738], [9.484, 9.806, 13.958], [8.929, 9.205, 22.107], [5.895, 0.798, 16.508], [1.89, 6.304, 19.772], [3.681, 8.879, 23.921], [8.783, 8.424, 19.062], [2.211, 5.033, 18.104], [10.478, 0.258, 19.968], [1.926, 1.232, 21.907], [10.431, 5.721, 16.815], [0.194, 5.122, 20.277], [3.576, 5.137, 20.345], [5.43, 3.953, 22.107], [10.276, 8.896, 16.807], [8.93, 3.957, 22.11], [1.768, 8.467, 16.059], [5.905, 8.016, 19.025], [3.679, 1.186, 23.861], [0.178, 6.438, 23.872], [3.681, 10.318, 22.39], [8.607, 3.168, 19.474], [7.18, 6.437, 23.866], [1.931, 3.957, 22.105], [6.879, 7.383, 15.179], [2.108, 9.276, 17.939], [6.985, 1.564, 18.234], [5.472, 1.237, 19.746], [0.182, 3.627, 23.92], [5.566, 9.235, 16.879], [5.429, 7.732, 23.497], [0.179, 10.32, 22.391], [7.004, 3.894, 18.447], [7.178, 3.627, 23.922], [7.758, 10.269, 16.221], [0.179, 8.88, 23.92], [8.927, 1.233, 21.91], [4.51, 0.701, 17.984], [5.245, 6.262, 19.728], [5.482, 5.388, 17.876], [3.968, 10.328, 20.198], [8.689, 1.244, 19.548], [9.195, 6.525, 19.785], [8.929, 7.733, 23.498], [8.931, 6.484, 21.913], [3.681, 6.437, 23.869], [5.429, 2.481, 23.496], [5.427, 1.232, 21.91], [0.179, 1.187, 23.863], [4.156, 9.128, 18.471], [7.178, 8.878, 23.921], [5.435, 2.693, 16.146], [5.427, 6.48, 21.913], [3.483, 7.495, 19.474], [8.93, 2.482, 23.496], [1.929, 7.734, 23.501], [7.14, 0.183, 20.3], [0.425, 7.832, 20.434], [0.18, 5.072, 22.398], [5.431, 9.203, 22.105], [3.68, 5.07, 22.396], [7.18, 1.186, 23.868], [0.246, 9.05, 18.914], [7.18, 5.069, 22.395], [1.928, 6.484, 21.916], [1.93, 2.482, 23.493], [7.181, 10.32, 22.394], [3.679, 3.628, 23.921], [7.158, 2.045, 13.264], [2.859, 8.453, 14.024], [6.404, 3.631, 14.6], [2.708, 0.592, 13.802], [7.442, 8.154, 17.35], [9.643, 1.379, 17.58], [0.11, 3.748, 16.962], [7.178, 5.449, 20.141], [1.006, 1.193, 12.079], [1.741, 2.778, 19.506], [2.798, 2.671, 13.969], [7.982, 5.768, 11.478], [9.685, 2.028, 15.152], [7.986, 3.491, 16.53], [9.863, 2.908, 12.72], [2.204, 4.774, 12.602], [5.002, 8.536, 14.887], [5.457, 3.182, 19.513], [3.55, 5.472, 16.548]]}, "structure_after_r2SCAN": {"cell_angstrom": [10.5, 10.5, 29.0], "elements": "Si O O O O Si Si O O O Si O Si O O Si Si O Si Si O O O O O O O Si O O Si O O O O O O O Si O Si Si O O Si O Si O O O O Si O O O O Si O O O Si O O Si O O Si O O Si Si Si O O O O Hf O O Hf Hf O O O O O Hf O O O O O Hf O O O Hf O O O O O O Hf O O Hf Hf Hf O O O O O Hf O O Hf Hf Hf O O Hf O O Hf O O O O Hf Hf O O Hf O Hf O Hf Hf O Hf Hf O O O Ho Ho Ho O O O O Ba O Ho O O Ba O Ho O Ho", "tags": "1111101001001000110101010100110100111100100110101001001000011110010110111121112112111211121211222122111121221212211111122222212121221122221222221111111111111111111", "positions_angstrom": [[6.945, 0.803, 12.005], [4.74, -0.082, 14.624], [2.314, 9.496, 11.763], [8.596, 5.679, 17.768], [4.343, 4.617, 14.242], [1.683, 9.349, 5.801], [8.994, 7.282, 9.129], [3.358, 4.165, 8.397], [4.925, 0.256, 5.558], [6.05, 6.183, 10.728], [9.61, 0.079, 5.985], [5.833, 0.377, 8.025], [3.418, 3.76, 13.199], [0.012, 7.313, 8.677], [5.95, 8.423, 5.229], [5.747, 9.278, 8.295], [7.649, 2.551, 9.788], [10.176, 5.3, 11.849], [7.364, 8.308, 6.073], [4.824, 2.264, 10.749], [2.105, 6.207, 7.644], [7.59, 5.131, 13.505], [8.967, 1.576, 5.807], [6.026, 2.819, 9.79], [4.511, 8.769, 7.35], [5.457, 8.648, 9.737], [7.072, 8.589, 7.656], [4.584, 9.181, 5.756], [7.425, 9.771, 12.269], [1.511, 6.264, 15.596], [1.116, 0.447, 8.106], [9.372, 6.174, 15.146], [8.209, 4.13, 6.497], [3.106, 8.949, 5.078], [8.477, 7.448, 12.918], [1.652, 7.04, 11.857], [8.384, 3.788, 10.451], [5.384, 0.894, 11.46], [8.014, 2.541, 6.729], [8.266, 6.064, 8.398], [8.114, 6.498, 14.254], [0.682, 6.831, 7.273], [0.907, 7.991, 6.194], [10.07, 9.325, 11.411], [4.927, 7.24, 10.454], [1.533, 2.036, 8.091], [8.871, 9.015, 12.515], [8.243, 2.182, 8.301], [1.538, 5.139, 10.034], [2.145, 10.183, 7.113], [6.48, 2.259, 6.322], [0.921, 10.225, 11.212], [10.131, 0.107, 7.543], [10.202, 5.732, 6.617], [4.427, 3.298, 11.944], [7.892, 6.78, 5.904], [8.597, 5.654, 6.848], [3.987, 2.076, 7.131], [8.492, 9.428, 5.666], [8.368, 7.727, 10.433], [1.22, 5.506, 11.606], [3.726, 6.567, 9.577], [7.913, 1.246, 10.737], [5.31, 1.259, 6.762], [0.48, 10.253, 5.107], [3.56, 1.963, 9.767], [3.064, 2.584, 8.329], [1.142, 10.388, 9.605], [4.272, 7.724, 11.894], [2.675, 5.5, 8.964], [2.756, 8.056, 12.374], [9.404, 2.504, 16.453], [3.674, 7.498, 16.37], [0.494, 6.735, 18.139], [1.915, 8.969, 21.932], [1.376, 10.156, 15.199], [9.705, -0.18, 15.63], [9.503, 9.615, 13.835], [8.913, 8.969, 21.931], [5.919, 0.575, 16.382], [1.885, 6.078, 19.614], [3.665, 8.642, 23.745], [8.786, 8.214, 18.9], [2.156, 4.817, 17.911], [10.474, 0.044, 19.803], [1.91, 0.996, 21.731], [10.474, 5.499, 16.69], [0.178, 4.902, 20.09], [3.556, 4.89, 20.155], [5.414, 3.717, 21.931], [10.287, 8.67, 16.652], [8.915, 3.721, 21.934], [1.765, 8.26, 15.943], [5.904, 7.771, 18.866], [3.664, 0.95, 23.685], [0.163, 6.202, 23.696], [3.666, 10.082, 22.214], [8.623, 2.947, 19.29], [7.164, 6.201, 23.69], [1.915, 3.72, 21.93], [6.909, 7.176, 15.085], [2.114, 9.065, 17.806], [6.983, 1.361, 18.066], [5.464, 1.019, 19.59], [0.167, 3.391, 23.744], [5.572, 9.019, 16.738], [5.414, 7.496, 23.321], [0.163, 10.084, 22.216], [7.004, 3.674, 18.303], [7.163, 3.391, 23.746], [7.778, 10.013, 16.101], [0.163, 8.644, 23.744], [8.912, 0.997, 21.734], [4.514, 0.481, 17.822], [5.228, 6.022, 19.567], [5.472, 5.16, 17.695], [3.964, 10.096, 20.03], [8.685, 1.025, 19.412], [9.187, 6.313, 19.633], [8.913, 7.497, 23.322], [8.915, 6.248, 21.737], [3.665, 6.2, 23.693], [5.413, 2.245, 23.32], [5.412, 0.996, 21.735], [0.164, 0.95, 23.687], [4.154, 8.902, 18.328], [7.162, 8.642, 23.745], [5.416, 2.441, 15.963], [5.412, 6.244, 21.737], [3.483, 7.253, 19.301], [8.914, 2.245, 23.32], [1.913, 7.498, 23.325], [7.124, -0.046, 20.117], [0.406, 7.603, 20.28], [0.164, 4.836, 22.222], [5.415, 8.967, 21.929], [3.665, 4.834, 22.22], [7.165, 0.949, 23.692], [0.244, 8.826, 18.773], [7.165, 4.832, 22.219], [1.913, 6.248, 21.74], [1.914, 2.245, 23.317], [7.165, 10.083, 22.218], [3.664, 3.391, 23.745], [7.151, 1.881, 13.185], [2.868, 8.297, 13.96], [6.404, 3.454, 14.51], [2.734, 0.427, 13.775], [7.426, 7.925, 17.244], [9.624, 1.165, 17.424], [0.093, 3.521, 16.807], [7.174, 5.222, 19.953], [1.01, 1.041, 12.088], [1.686, 2.551, 19.326], [2.776, 2.509, 13.938], [7.965, 5.661, 11.419], [9.667, 1.808, 15.008], [7.963, 3.281, 16.353], [9.89, 2.803, 12.685], [2.172, 4.581, 12.529], [5.01, 8.313, 14.802], [5.472, 2.966, 19.361], [3.552, 5.299, 16.426]]}, "notes_on_the_results": {"known_limit": "Where our DFT code holds a lanthanide's 4f shell in the core, it uses pslibrary's PAW files with an added f projector. That projector was set by agreement with VASP, so a repeat in VASP isn't wholly independent. "}, "run_times": ["melt and quench of 2 cells with the learned potential PET-MAD, 64 runs (163 atoms): 2,783 to 5,676 s each on 4 vCPUs (AMD EPYC, Intel Xeon).", "r²SCAN relaxation in our DFT code, 128 runs (163 atoms): 131 to 1,271 s each on 16 vCPUs (AMD EPYC, Intel Xeon).", "HSE06 single point in our DFT code, 4 runs (163 atoms): 660 to 1,453 s each on 16 vCPUs (Intel Xeon)."]}